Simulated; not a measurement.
{"formula": "CuPdF4", "space_group": "Pnc2", "property": "orbital make-up of the electronic states", "method": {"name": "r²SCAN+U (U = 3 eV on Cu), with Löwdin's projections of the states", "program": "our DFT code", "known_error": "In our tests on eleven compounds of Cr to Ni, VASP's U, which acts on other orbitals than our DFT code's, gave the d states 1 to 9 points more of the valence edge, in one made the lowest empty state another band's, and moved the d states' centre up by up to 0.4 eV and the anion's p down by up to 0.6 in the five where those were compared, while another choice of orbitals often changes a share by 10 to 60% of itself."}, "notes": ["Our DFT code projects the states on free atoms' orbitals, made orthogonal by Löwdin's method, and our own script averages over energy, so counts and shares are approximate.", "A shell's centre is the mean energy of the middle 80% of its filled states, over all its element's atoms, and its marks are the means around their 10% and 90% points. Its count includes its share of the bonds, so a formally empty shell has one too.", "What a shell has below the lowest energy that is counted, as in the 2s bands of N, O and F, is left out, so its count can be short.", "Energies are from the valence-band top, and states are counted down to −12 eV. A shell may have gaps between its marks, so its centre is a mean and needn't be a level. Weight in a distant band can pull a mark far out, and the centre too.", "The U lowers the filled states of the shell that it acts on and raises the empty ones, so these figures depend on its size.", "The shares of the highest filled and the lowest empty state are means over any states that are degenerate with them. Those within 0.3 eV can differ, since a flatter band nearby can outweigh that state.", "The rest of the states lies in shells that aren't named, such as most elements' outer s, or in no orbital, as between the atoms. Most metals' empty p shells aren't projected on, so their neighbours' counts and shares take in part of that weight.", "The remaining notes are on the crystal's structure and ground state.", "r²SCAN+U can choose the wrong magnetic order, or give one to a crystal that really has none.", "Where Cu is beyond divalent, the gap and the moments can be false: r²SCAN with a U gave both to LaCuO₃, whose films are paramagnetic metals (Wang et al., arXiv:2504.07369, 2025)."], "caution": "The crystal's structure or ground state is in some doubt; see the notes after the results.", "values": {"filled_shells": {"Cu 3d": {"electrons_per_atom": 9.1, "centre_eV": -3.73, "lower_mark_eV": -6.2, "upper_mark_eV": -1.6}, "Pd 4d": {"electrons_per_atom": 8.3, "centre_eV": -1.87, "lower_mark_eV": -5.4, "upper_mark_eV": -0.5}, "F 2p": {"electrons_per_atom": 5.7, "centre_eV": -4.13, "lower_mark_eV": -6.1, "upper_mark_eV": -1.6}}, "shares_within_0.3_eV_of_the_valence_band_top_percent": {"Pd 4d": 49, "F 2p": 42, "Cu 3d": 7, "the rest": 2}, "shares_within_0.3_eV_of_the_conduction_band_bottom_percent": {"Pd 4d": 51, "Cu 3d": 30, "F 2p": 15, "the rest": 4}, "shares_of_the_highest_filled_state_percent": {"Pd 4d": 50, "F 2p": 45, "Cu 3d": 3, "the rest": 2}, "shares_of_the_lowest_empty_state_percent": {"Pd 4d": 76, "F 2p": 14, "Cu 3d": 5, "the rest": 5}}, "structure": {"cell": {"a": 5.339, "b": 4.705, "c": 5.968}, "sites": [["Cu", "2a", 0, 0, 0], ["Pd", "2b", 0.5, 0, 0.2907], ["F", "4c", 0.1612, 0.2429, 0.2614], ["F", "4c", 0.2998, 0.7224, 0.5228]], "relaxed_in": "r²SCAN+U (U = 3 eV on Cu)", "starting_structure": "a calculated one from the Alexandria database"}, "ground_state": {"method": "r²SCAN+U", "program": "our DFT code", "energy_above_hull_meV_per_atom": 45, "magnetic_order": "antiferromagnetic"}, "notes_on_the_results": {"notes": ["The remaining notes are on the crystal's structure and ground state.", "In its magnetic order, a distortion strains the crystal by up to 0.6% and shifts atoms by up to 0.02 Å, which is averaged out in the structure that is given.", "The electrons with a U may settle in several states, and this is the lowest that a search found in this cell.", "The crystal has moments on Pd, which has no U, and in our tests on such compounds the gap in r²SCAN+U was typically a third of HSE06's."]}, "run_times": {"this_property": ["Our DFT code, r²SCAN+U single point with density of states (24 atoms, 80 k-points, 810-point k-mesh for the density of states, spin-polarised): 2.1 min on 16 vCPUs (AMD EPYC)."]}}